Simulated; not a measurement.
{"formula": "Mg2ZnN2", "space_group": "I4/mmm", "property": "surface energy and band edges", "of": {"face": "(1 1 0)", "termination": "Mg2ZnN2, with Mg2ZnN2 at 2.21 Å beneath it as cut"}, "method": {"name": "r²SCAN on a slab, with HSE06 for the band edges that are marked so", "program": "dft", "known_error": "In our tests on ten faces, ionisation energies were on average 0.4 eV off in HSE06 and 0.8 in r²SCAN, and up to 1.1 and 1.7 too low (MgO), and seven faces' affinities 0.3 and 0.4 eV off on average, and up to 0.9 and 1.2; the surface energy is untested."}, "notes": ["The cut breaks 14.9 Mg–N (2.23 Å) bonds per nm², for the two new faces together.", "The slab is bare and stoichiometric. A learned potential (PET-OMat) chose its cut and starting positions, from which r²SCAN relaxed it, with its middle held. A reconstruction may have been missed."], "values": {"surface_energy_J_per_m2": 0.72, "ionisation_energy_eV": 4.36, "electron_affinity_eV": 3.61, "ionisation_energy_hse06_eV": 4.72, "electron_affinity_hse06_eV": 3.39, "gap_at_face_eV": 0.74, "tensile_surface_stress_averaged_over_directions_N_per_m": 2.6, "outer_atoms_move_out_from_slab_middle_A": {"Mg": -0.07, "Zn": 0.21, "N": 0.01}}, "structure": {"cell": {"a": 3.128, "c": 12.132}, "sites": [["Mg", "4e", 0, 0, 0.3277], ["Zn", "2a", 0, 0, 0], ["N", "4e", 0, 0, 0.1504]], "relaxed_in": "r²SCAN", "starting_structure": "a calculated one, made by putting other elements into a structure from the Materials Project or the Crystallography Open Database and relaxing it with the learned potential PET-OMat", "slab": {"atoms": 45, "thickness_A": 19.9, "surface_cell": {"a": 4.42, "b": 6.46, "gamma": 110.0}}}, "ground_state": {"method": "r²SCAN", "program": "dft", "energy_above_hull_meV_per_atom": 62, "magnetic_order": "none"}, "notes_on_the_results": {"notes": ["The remaining notes are on the crystal's structure and ground state.", "The crystal lies 62 meV per atom above another structure of this formula, one from our own calculations in space group I4/mmm too but with its atoms arranged differently.", "At its size, the gap in r²SCAN is typically 20 to 40% too narrow, by our tests, and can be under half the real one."]}, "run_times": {"this_property": ["The learned potential PET-OMat, first guess at the structure, which DFT may not use (5 atoms): 10 s on 4 vCPUs (AMD EPYC).", "The learned potential PET-OMat, screening and relaxations of candidate slabs, 3 runs (at most 128 atoms): from 26 s (1 face) to 2.0 min (12 faces) on 16 vCPUs (Intel Xeon), summing to 3.4 min.", "r²SCAN relaxation in a fixed cell, 5 runs (cell with vacuum): from 8 s (20 atoms, 64 k-points, 2 steps) to 35 s (60 atoms, 16 k-points, 5 steps) on 16 vCPUs (AMD EPYC), summing to 1.8 min.", "r²SCAN relaxation in a fixed cell (15 atoms, 64 k-points, cell with vacuum, 4 steps): 14 s on 4 vCPUs (AMD EPYC).", "r²SCAN single point, 5 runs (cell with vacuum): from 12 s (40 atoms, 9 k-points) to 44 s (60 atoms, 25 k-points) on 16 vCPUs (AMD EPYC), summing to 2.1 min.", "r²SCAN single point, 7 runs: from 8 s (15 atoms, 36 k-points, cell with vacuum) to 16 s (20 atoms, 81 k-points, cell with vacuum) on 4 vCPUs (AMD EPYC), summing to 84 s.", "r²SCAN single point with band energies, 3 runs (cell with vacuum): from 11 s (20 atoms, 81 k-points, bands at 28 k-points) to 56 s (60 atoms, 25 k-points, bands at 20 k-points) on 16 vCPUs (AMD EPYC), summing to 1.8 min.", "r²SCAN single point with band energies, 2 runs (5 atoms, bands at 1 k-point): 5 s (243 k-points) and 6 s (486 k-points) on 4 vCPUs (AMD EPYC).", "HSE06 single point with band energies (5 atoms, 243 k-points, bands at 2 k-points): 11 s on 16 vCPUs (AMD EPYC).", "HSE06 single point, 3 runs (cell with vacuum): from 36 s (15 atoms, 36 k-points) to 18 min (40 atoms, 9 k-points) on 16 vCPUs (AMD EPYC), summing to 22 min.", "Together these used 8.5 vCPU-hours.", "These runs were for 3 cuts of its faces together."]}}